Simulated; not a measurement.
{"material": "amorphous SiO₂/largely crystalline HfO₂ with an oxide layer of 50% In and 50% Li, at 3.6×10¹⁴ cations/cm²", "family": "thinner and thicker dipole layers between amorphous silica and largely crystalline hafnia", "design": {"dopant": "Li", "codopant": "In", "share": 50, "cations": 4}, "added_cations_1e14_per_cm2": {"In": 1.81, "Li": 1.81}, "method": "Learned potentials made this structure. NEP89 quenched the two films, and PET-MAD relaxed them, and then, with every mass set to 25 u, melted the middle of the stack at 5000 K, held it at 3200 K for 4.5 ps, cooled it to 1400 K in 9 ps and then to 100 K, and relaxed it. r²SCAN at 500 eV (PAW, Γ point, dipole correction) then relaxed it for up to 12 steps, towards 0.12 eV/Å. Atoms tagged 0 stayed where the potentials put them, and those tagged 2 moved as one body. The undoped stacks' and crystalline oxides' values were calculated beforehand in the DFT code, with the same PAW files. A threshold shift is the vacuum step of a blank, which is the same stack with a layer of HfO₂, less this stack's. The blank's layer has as many cations as this one. What HSE06 adds to the blank is taken from a blank with eight. No cell was tested for whether bonds still join the silica to the hafnia.", "check_against_measurements": "At this dose the method failed its check. With La, Al and Y, mean shifts from the blank were 0.165 V off, where predicting no shift gives 0.166, though the three came out in the measured order. From the stack with no layer, which wasn't the check's zero, they were 0.05 V off. The measured values were interpolated or scaled from other doses, and the other elements and quantities are unchecked at this one. No measured shift was compared for In. No measured shift was compared for Li.", "limits": "There is no silicon channel, gate metal or fixed charge, and the layer was put at the interface by hand. The potentials have no explicit long-range electrostatics. PET-MAD's energies favour large dipoles more than r²SCAN's do, so it probably exaggerates differences between layers. The slab's free faces can set its gap. The melt's height is fixed by an assumed volume for each oxide, which the added thickness mostly repeats.", "note": "This is one small glass. Its step scatters from glass to glass by 0.6 to 1.2 V, depending on the layer, so only the mean of many is a prediction. A state's shares are as the DFT code divides it among the atoms, and another division would give other shares.", "zero_of_the_shifts": "The blank only adds HfO₂ to HfO₂, which should shift nothing, yet its vacuum step lies 0.21 ± 0.05 V from that of the stack with no layer, for an unknown cause. So the zero of these shifts is unsure by about that much, and those from the blank were mostly more negative than the measured ones.", "threshold_shift_of_all_cells_V": {"mean": -0.477, "standard_error": 0.083, "cells": 128, "mean_from_the_stack_with_no_layer": -0.264}, "r2SCAN": {"vacuum_step_hafnia_less_silica_eV": 0.508, "slab_gap_eV": 1.991, "highest_filled_state_shares": {"O": 0.95, "Si": 0.0, "Hf": 0.05, "Li": 0.0, "In": 0.0}, "lowest_empty_state_shares": {"O": 0.48, "Si": 0.52, "Hf": 0.0, "Li": 0.0, "In": 0.0}, "threshold_shift_V": -2.499, "largest_force_left_eV_per_angstrom": 0.792, "dopants": {"In": {"effective_coordination_number": 5.61, "oxygen_bond_angstrom": 2.162, "share_of_its_oxygens_on_Si": 0.67, "share_of_its_oxygens_on_Hf": 0.56}, "Li": {"effective_coordination_number": 4.19, "oxygen_bond_angstrom": 2.01, "share_of_its_oxygens_on_Si": 0.44, "share_of_its_oxygens_on_Hf": 0.78}}, "Si_O_Si_bridges": 41, "oxygens_on_one_Si": 13, "O_O_bonds": 0}, "structure_from_the_learned_potentials": {"cell_angstrom": [10.5, 10.5, 27.0], "elements": "O O O Si O O O Si Si Si O O O O Si O O O O O O O O O O Si Si O O O Si Si O Si O O Si O O O Si Si Si O Si O O Si O O O O O O O O Si O Si O O Si Si O Si O Si Si O Si O O O Hf O O Hf O O Hf O O O Hf O O Hf Hf Hf O O Hf Hf O O O Hf Hf O O O O O O O Hf O Hf Hf Hf O O O O O O O Hf O O Hf O O Hf O Hf O O O Hf Hf O Hf O O O O O O O O Hf Hf O O O Li In In Li O O", "tags": "10011101101011011000001010011010111000100000101001110010001011000011011122122111111212222111221121222212211112121222111122112111111121211222212111111111", "positions_angstrom": [[5.004, 8.587, 10.803], [8.244, 7.063, 5.029], [1.873, 1.411, 6.848], [1.978, 4.64, 10.621], [2.099, 3.484, 14.143], [2.288, 6.088, 9.964], [1.326, 9.439, 7.117], [0.218, 7.334, 14.535], [0.221, 2.306, 9.598], [7.905, 9.722, 8.324], [4.242, 0.509, 10.685], [9.821, 8.393, 6.307], [9.57, 7.3, 13.422], [2.218, 0.002, 12.113], [4.308, 3.884, 6.237], [7.988, 2.097, 12.949], [5.829, 3.494, 9.882], [9.495, 9.501, 8.654], [7.973, 9.884, 5.114], [5.726, 4.216, 5.514], [7.394, 2.097, 5.381], [3.8, 10.243, 7.342], [0.074, 1.885, 12.942], [7.485, 3.846, 7.431], [7.954, 5.145, 9.767], [7.238, 3.66, 5.818], [0.405, 1.994, 6.597], [9.417, 2.052, 10.543], [9.418, 4.082, 14.443], [1.698, 5.361, 7.584], [4.967, 6.459, 14.409], [2.68, 9.256, 7.965], [1.488, 1.366, 9.971], [2.579, 0.26, 10.582], [4.073, 10.359, 16.152], [7.784, 0.582, 7.444], [1.443, 4.853, 6.054], [3.001, 4.612, 5.543], [1.777, 4.999, 12.15], [8.394, 4.509, 5.039], [8.338, 4.94, 8.288], [3.43, 1.327, 7.238], [1.965, 6.646, 8.523], [0.536, 7.417, 8.58], [5.828, 7.377, 11.504], [4.382, 4.26, 7.841], [0.716, 3.861, 9.879], [0.031, 8.687, 7.71], [7.431, 8.528, 7.286], [2.401, 9.546, 9.525], [7.008, 4.466, 12.148], [6.398, 0.114, 12.007], [0.649, 3.451, 5.961], [0.347, 5.81, 5.25], [6.791, 9.982, 9.489], [4.195, 2.248, 6.15], [9.213, 5.822, 5.565], [9.158, 5.789, 7.192], [6.53, 4.736, 10.676], [9.852, 1.128, 5.717], [4.057, 3.86, 16.446], [9.251, 1.478, 12.083], [8.248, 0.815, 5.89], [3.086, 7.684, 7.905], [8.273, 8.459, 5.87], [10.147, 2.132, 7.993], [2.226, 5.019, 13.715], [4.347, 3.352, 9.209], [3.798, 1.894, 8.71], [5.644, 10.08, 10.699], [3.719, 5.52, 14.027], [5.278, 7.198, 13.014], [9.334, 0.758, 19.695], [5.41, 9.595, 20.396], [8.015, 4.943, 16.914], [4.136, 2.452, 21.594], [5.609, 5.916, 20.083], [6.586, 9.269, 14.27], [9.653, 7.72, 19.169], [2.472, 3.748, 17.807], [1.244, 0.878, 15.229], [1.178, 8.626, 14.448], [5.566, 6.021, 10.594], [3.03, 7.478, 21.34], [10.059, 7.184, 16.021], [1.242, 4.128, 19.9], [5.503, 2.382, 20.053], [7.963, 0.716, 21.231], [0.572, 6.124, 19.883], [4.863, 1.418, 14.138], [0.006, 10.081, 17.604], [8.838, 0.078, 16.49], [2.789, 4.131, 21.203], [3.59, 9.433, 21.788], [9.076, 3.488, 19.391], [3.031, 1.786, 17.374], [0.171, 2.326, 20.16], [4.768, 1.82, 16.2], [6.209, 7.864, 20.885], [7.058, 5.703, 21.581], [3.996, 4.035, 19.558], [6.524, 4.101, 19.676], [5.786, 2.535, 17.844], [8.924, 9.236, 21.194], [1.335, 8.073, 20.43], [9.65, 3.673, 17.48], [0.924, 4.024, 16.42], [3.732, 7.386, 17.685], [5.851, 9.204, 16.26], [8.184, 7.337, 20.755], [7.429, 6.628, 19.074], [9.332, 2.385, 21.713], [9.358, 10.339, 12.04], [1.658, 2.461, 21.765], [1.76, 5.887, 21.644], [1.314, 0.469, 20.225], [7.842, 8.73, 16.905], [8.692, 6.882, 17.471], [9.072, 10.257, 14.62], [5.24, 5.905, 17.957], [10.421, 9.566, 19.632], [4.063, 7.505, 19.682], [1.228, 6.028, 14.496], [7.541, 4.12, 14.036], [6.347, 10.272, 21.971], [6.028, 4.364, 17.022], [5.294, 8.848, 18.112], [6.71, 0.573, 16.122], [10.194, 5.572, 18.127], [2.075, 0.077, 16.871], [0.398, 2.752, 14.798], [9.314, 2.064, 16.285], [8.096, 4.029, 21.079], [2.334, 8.745, 17.556], [6.627, 0.654, 19.667], [2.358, 5.877, 18.022], [6.253, 5.58, 14.922], [6.857, 2.468, 21.561], [9.488, 5.761, 21.091], [4.013, 0.656, 19.717], [4.214, 5.744, 21.602], [6.674, 0.786, 13.917], [2.889, 0.852, 21.364], [0.732, 2.434, 18.224], [3.316, 3.766, 10.368], [6.509, 3.009, 15.28], [3.76, 0.802, 12.853], [8.22, 8.746, 13.008], [0.617, 10.278, 13.454], [0.956, 5.955, 16.618], [4.639, 7.492, 15.671], [7.387, 7.693, 11.483]]}, "structure_after_r2SCAN": {"cell_angstrom": [10.5, 10.5, 27.0], "elements": "O O O Si O O O Si Si Si O O O O Si O O O O O O O O O O Si Si O O O Si Si O Si O O Si O O O Si Si Si O Si O O Si O O O O O O O O Si O Si O O Si Si O Si O Si Si O Si O O O Hf O O Hf O O Hf O O O Hf O O Hf Hf Hf O O Hf Hf O O O Hf Hf O O O O O O O Hf O Hf Hf Hf O O O O O O O Hf O O Hf O O Hf O Hf O O O Hf Hf O Hf O O O O O O O O Hf Hf O O O Li In In Li O O", "tags": "10011101101011011000001010011010111000100000101001110010001011000011011122122111111212222111221121222212211112121222111122112111111121211222212111111111", "positions_angstrom": [[5.22, 8.392, 10.888], [8.244, 7.063, 5.029], [1.873, 1.411, 6.848], [2.022, 4.577, 10.602], [2.275, 3.095, 13.89], [2.248, 6.046, 9.958], [1.326, 9.439, 7.117], [0.744, 7.118, 14.634], [0.275, 2.198, 9.62], [7.905, 9.722, 8.324], [4.294, 0.295, 10.511], [9.821, 8.393, 6.307], [10.451, 7.564, 13.273], [2.328, -0.173, 12.123], [4.308, 3.884, 6.237], [8.147, 1.725, 12.98], [5.906, 3.365, 9.818], [9.495, 9.501, 8.654], [7.973, 9.884, 5.114], [5.726, 4.216, 5.514], [7.394, 2.097, 5.381], [3.8, 10.243, 7.342], [0.22, 1.524, 12.85], [7.485, 3.846, 7.431], [8.049, 5.034, 9.781], [7.238, 3.66, 5.818], [0.405, 1.994, 6.597], [9.485, 1.832, 10.538], [9.68, 3.782, 14.304], [1.698, 5.361, 7.584], [5.225, 5.963, 14.33], [2.68, 9.256, 7.965], [1.569, 1.285, 9.992], [2.648, 0.137, 10.601], [4.306, 9.689, 16.064], [7.784, 0.582, 7.444], [1.443, 4.853, 6.054], [3.001, 4.612, 5.543], [1.879, 4.884, 12.15], [8.394, 4.509, 5.039], [8.338, 4.94, 8.288], [3.43, 1.327, 7.238], [1.965, 6.646, 8.523], [0.536, 7.417, 8.58], [6.02, 7.16, 11.57], [4.382, 4.26, 7.841], [0.768, 3.756, 9.901], [0.031, 8.687, 7.71], [7.431, 8.528, 7.286], [2.35, 9.46, 9.522], [7.173, 4.12, 12.108], [6.436, 0.052, 11.954], [0.649, 3.451, 5.961], [0.347, 5.81, 5.25], [6.808, 9.89, 9.48], [4.195, 2.248, 6.15], [9.213, 5.822, 5.565], [9.158, 5.789, 7.192], [6.647, 4.532, 10.693], [9.852, 1.128, 5.717], [4.292, 3.238, 16.424], [9.379, 1.144, 12.046], [8.248, 0.815, 5.89], [3.086, 7.684, 7.905], [8.273, 8.459, 5.87], [10.147, 2.132, 7.993], [2.491, 4.664, 13.634], [4.402, 3.325, 9.194], [3.798, 1.894, 8.71], [5.682, 9.938, 10.709], [4.046, 4.955, 13.884], [5.411, 6.89, 13.031], [9.614, 0.169, 19.608], [5.69, 9.005, 20.309], [8.237, 4.392, 16.804], [4.417, 1.863, 21.507], [5.89, 5.326, 19.996], [6.829, 8.944, 14.129], [9.921, 7.149, 19.062], [2.685, 3.14, 17.736], [1.604, 0.557, 14.956], [1.688, 8.423, 14.88], [5.712, 5.836, 10.628], [3.31, 6.888, 21.253], [10.315, 6.712, 15.877], [1.522, 3.539, 19.814], [5.784, 1.792, 19.966], [8.244, 0.126, 21.144], [0.852, 5.535, 19.796], [4.868, 1.035, 14.217], [0.231, 9.552, 17.474], [9.052, -0.408, 16.456], [3.07, 3.542, 21.116], [3.871, 8.843, 21.702], [9.328, 2.907, 19.305], [3.104, 1.114, 17.223], [0.452, 1.737, 20.073], [4.891, 1.185, 16.268], [6.489, 7.274, 20.798], [7.338, 5.113, 21.494], [4.276, 3.446, 19.471], [6.804, 3.511, 19.589], [6.024, 1.921, 17.811], [9.204, 8.647, 21.107], [1.616, 7.483, 20.344], [9.893, 3.139, 17.412], [1.19, 3.509, 16.3], [3.986, 6.793, 17.62], [6.112, 8.636, 16.17], [8.465, 6.747, 20.668], [7.711, 6.041, 18.974], [9.613, 1.796, 21.626], [9.452, 10.021, 11.967], [1.939, 1.872, 21.678], [2.04, 5.297, 21.557], [1.594, -0.12, 20.138], [8.096, 8.169, 16.764], [8.921, 6.325, 17.383], [9.453, 9.726, 14.631], [5.495, 5.31, 17.869], [10.701, 8.976, 19.545], [4.344, 6.916, 19.595], [1.708, 5.776, 14.534], [7.786, 3.632, 13.979], [6.628, 9.683, 21.884], [6.272, 3.73, 17.003], [5.578, 8.26, 18.011], [6.899, 0.038, 16.094], [10.44, 5.022, 18.008], [2.28, -0.716, 16.544], [0.588, 2.339, 14.684], [9.543, 1.576, 16.13], [8.376, 3.439, 20.992], [2.556, 8.145, 17.618], [6.907, 0.064, 19.58], [2.6, 5.284, 17.966], [6.555, 5.142, 14.766], [7.138, 1.878, 21.474], [9.768, 5.172, 21.004], [4.294, 0.066, 19.63], [4.495, 5.154, 21.515], [6.688, 0.487, 13.891], [3.169, 0.262, 21.277], [0.92, 1.929, 18.127], [3.4, 3.773, 10.354], [6.762, 2.484, 15.211], [3.118, 1.152, 13.502], [8.536, 8.417, 13.038], [0.793, 9.777, 13.405], [1.202, 5.409, 16.567], [4.866, 6.924, 15.618], [7.61, 7.34, 11.592]]}, "run_times": ["melt and quench of 2 cells with the learned potential PET-MAD, 64 runs (152 atoms): 3,425 to 6,943 s each on 4 vCPUs (AMD EPYC, Intel Xeon).", "r²SCAN relaxation, 128 runs (152 atoms): 103 to 882 s each on 16 vCPUs (AMD EPYC, Intel Xeon).", "HSE06 single point, 4 runs (152 atoms): 341 to 690 s each on 16 vCPUs (AMD EPYC, Intel Xeon)."]}